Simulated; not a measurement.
{"formula": "Ta4WS8", "space_group": "P6_3/mmc", "property": "electric field gradients and quadrupole couplings", "method": {"name": "r²SCAN", "program": "dft", "known_error": "In our tests on 74 crystals, none a known magnet or with a U, 83 quadrupole couplings lay typically 10% from the measured ones, but small ones can be far off, and in four salts with nearly degenerate d orbitals Fe's Mössbauer splittings were mostly 1.6 to 3 times too large."}, "notes": ["The gradients are for atoms at rest. Vzz is the tensor's principal value of largest size. A coupling is the size of eQVzz/h, for the isotope's tabulated quadrupole moment Q (Stone, IAEA, INDC(NDS)-0833, 2021). A site's number counts its element's sites in the structure's order.", "Spin–orbit coupling is left out, which can move the gradients at and beside W and Ta. In our tests it moved some heavy elements' by next to nothing, and Bi's in Bi₂Se₃ by over half.", "We haven't compared a gradient at W with measurement, so the known error doesn't cover it.", "The remaining notes are on the crystal's structure and ground state.", "The magnetic orders were compared without spin–orbit coupling, which is strong on W, and can change which is lowest.", "r²SCAN can give a metal moments that are too large, or that the real one lacks, and can choose the wrong order."], "caution": "Some of these results are doubtful; see the notes after them.", "values": {"sites": {"W": {"Vzz_1e21_V_per_m2": -4.12, "asymmetry": 0.31}, "Ta1": {"Vzz_1e21_V_per_m2": -7.18, "asymmetry": 0.02, "isotope": "181Ta", "quadrupole_coupling_size_MHz": 551, "highest_NQR_line_MHz": 118}, "Ta2": {"Vzz_1e21_V_per_m2": -7.64, "asymmetry": 0.48, "isotope": "181Ta", "quadrupole_coupling_size_MHz": 585, "highest_NQR_line_MHz": 122}, "S1": {"Vzz_1e21_V_per_m2": -3.02, "asymmetry": 0.02, "Vzz_axis": "along c", "isotope": "33S", "quadrupole_coupling_size_MHz": 5.08, "highest_NQR_line_MHz": 2.54}, "S2": {"Vzz_1e21_V_per_m2": 2.71, "asymmetry": 0.38, "Vzz_axis": "towards a neighbouring W", "isotope": "33S", "quadrupole_coupling_size_MHz": 4.55, "highest_NQR_line_MHz": 2.33}}}, "structure": {"cell": {"a": 6.642, "c": 12.292}, "sites": [["W", "2a", 0, 0, 0], ["Ta", "2b", 0, 0, 0.25], ["Ta", "6h", 0.4936, 0.9872, 0.25], ["S", "4f", "1/3", "2/3", 0.1196], ["S", "12k", 0.1673, 0.3346, 0.6227]], "relaxed_in": "r²SCAN", "starting_structure": "a guess, made by putting other elements into a known structure and scaling its cell"}, "ground_state": {"method": "r²SCAN", "program": "dft", "energy_above_hull_meV_per_atom": 27, "magnetic_order": "antiferromagnetic"}, "notes_on_the_results": {"notes": ["By Löwdin's projections, S1's p orbital along the axis of Vzz holds 1.56 electrons, and the two across it 1.45 each on average; S2's p orbital along the axis of Vzz holds 1.46 electrons, and the two across it 1.51 each on average. These counts move charge from anions to cations, so they compare only between sites with like neighbours, and to about 0.03 electron. In our tests an imbalance of under 0.2 electron followed the gradient poorly.", "At W, Ta1 and Ta2, a coarser mesh of k-points may change the gradient by up to a quarter, or by 0.04 × 10²¹ V/m² where it is small.", "The gradients are those of the magnetic state, whose order, uneven filling of the orbitals or slight distortion can give a site a gradient or an asymmetry that the structure's symmetry forbids. Where it makes a site's atoms differ, the largest is given. Vzz runs from −7.64 to −7.40 at Ta2. An NQR line leaves out the hyperfine field of that order, which would split it.", "The remaining notes are on the crystal's structure and ground state.", "A non-collinear magnetic order, of which none was calculated, is likely to be lower.", "The ground state's bands, in r²SCAN, touch or overlap only slightly, and that functional can close a real gap.", "Spin–orbit coupling takes the ground state's density of states at the Fermi level from 0.07 to 0.10 per eV per atom."]}, "run_times": {"this_property": ["r²SCAN single point with electric field gradients, 2 runs (52 atoms, spin-polarised): 89 s (60 k-points) and 1.9 min (108 k-points) on 16 vCPUs (Intel Xeon).", "r²SCAN single point (52 atoms, 128 k-points, spin-polarised): 3.5 min on 16 vCPUs (Intel Xeon).", "Together these used 1.8 vCPU-hours."]}}